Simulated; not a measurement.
{"step": "C2H4* → CH2CH* + H*", "face": "RuAl(110)", "about": "Part of a network of reactions for the thermal atomic layer deposition of RuAl on itself. The slab was cut from the crystal at rev-vdW-DF2's lattice (a = 2.993 Å), and is 6.3 Å thick, with its lowest 50% of atoms held and Al and Ru outermost. In rev-vdW-DF2 its surface energy is 42% above that of the lowest face that was tried, (100), at chemical potentials midway between those of the film's equilibria with its two neighbouring solids. In rev-vdW-DF2's tests of this slab with Cl, CO and an adatom, a finer k-mesh than the energies' moved an energy of adsorption by up to 0.007 eV (0.4%), a wider cell (where the site was the same) by 0.01 eV (0.6%), and more held layers by 0.05 eV (2.7%), where the percentages are of those energies' mean size. The clean slab has no moment in rev-vdW-DF2, but r²SCAN+rVV10 has a magnetic state that is 1 meV an atom lower, which isn't used.", "method": "Plane-wave PAW DFT in our DFT code. rev-vdW-DF2 made the structures and vibrations, from starts that learned potentials proposed, and r²SCAN+rVV10, optB88-vdW and RPBE are single points on those structures. optB88-vdW is close kin to rev-vdW-DF2, so their agreement shows little, and RPBE has no dispersion, so it binds large fragments too weakly. A star marks what is adsorbed. Each fragment is alone in its cell on a clean face, where a film that grows is crowded and rough. Energies are electronic, with no zero-point energy unless they say so. The slab is Al32Ru32, with its lowest 32 atoms held, in a cell of 1.01 nm² by 22.5 Å, with a dipole correction. Its k-mesh is 2×2 shifted for structures and 3×3 for energies, which are extrapolated from a Gaussian smearing of 0.2 eV. Each energy had a search for lower electronic states. rev-vdW-DF2's also tested for a magnet, and the other methods have spin only where it found one. Wavenumbers are with the slab held still, so by the reduced mass the stretch of a bond to one of its atoms is too low, by up to about half where that atom is much the lighter. Reactants and products are each at their lowest found, and apart, from runs that aren't among those timed here. Free molecules and solids were relaxed in rev-vdW-DF2 too, in cells and meshes of their own, and each method has one cutoff for them and the slab. Atoms count as bonded within 1.22 times the sum of their covalent radii plus 0.1 Å, and hollows of different stacking aren't told apart.", "search": "The learned potential PET-MAD began 18 scans and 40 guesses with the bonds half made, and refined the lowest, which it also tried at 24 other places. Another learned potential climbed from 32 copies of the lowest tops. DFT tried 1 of the lowest paths, and a lower one may exist. Moves between sites and conformers are taken to be faster than the step. One calculator jumped between all these structures, which is the likely cause of any warning on its trajectory's energy.", "known_errors": ["Against 15 barriers of small molecules on Ru, Rh, Ir and NiAl, derived from measurements (three are those of functionals that match molecular beams, one of them RPBE), the mean absolute error was 0.41 eV (46% of the mean size) in rev-vdW-DF2, 0.50 (55%) in r²SCAN+rVV10, 0.35 (39%) in optB88-vdW and 0.16 (18%) in RPBE. On average rev-vdW-DF2 put the 7 from the gas 0.56 eV (77%) too low, the 5 splittings on the surface 0.29 eV (31%) too low and the 3 recombinations 0.28 eV (22%) too high. In rev-vdW-DF2, 29 differences between them of over 0.2 eV (0.87 on average) were 58% off, and 86% had the right sign. So rev-vdW-DF2 missed our pass mark (0.2 eV and 25%, with differences under 50% off and 85% right in sign). RPBE met it. Trends between faces are barely tested. No measured case had a halogen, a precursor or a large ligand, or was on Mo or a silicide.", "A random 162 steps were searched again on PET-MAD alone, about three times as hard and from another seed. In rev-vdW-DF2 its top was over 0.1 eV lower (about 14% of a typical barrier) in 24, and that much higher in 11. Only 10 of the lower ones were converged saddles that lead to the products, and those were at most 0.5 eV lower.", "As a test of the program alone, VASP made r²SCAN+rVV10 single points on the same structures for 1099 steps of smaller fragments without spin. Its barriers differed from our DFT code's by a mean 0.004 eV (0.6% of their mean size), and by at most 0.03."], "outcome": "The top is a saddle that was converged on DFT's forces, with a negative curvature along its mode. DFT relaxations from its two sides gave the structures before and after it. Those could stop at 0.05 eV/Å, so either may be a shelf and no true minimum.", "top_above_the_reactants_eV": {"rev-vdW-DF2": 0.25, "r²SCAN+rVV10": 0.26, "optB88-vdW": 0.31, "RPBE": 0.31, "range": "0.06 eV, 21% of their mean size (0.06 eV without RPBE)"}, "top_above_the_free_molecule_eV": {"rev-vdW-DF2": -1.12, "r²SCAN+rVV10": -1.3, "optB88-vdW": -0.95, "RPBE": -0.33, "range": "0.97 eV, 105% of their mean size (0.35 eV without RPBE)", "signs": "agree"}, "reaction_energy_eV": {"rev-vdW-DF2": -0.19, "r²SCAN+rVV10": -0.29, "optB88-vdW": -0.14, "RPBE": -0.13, "range": "0.16 eV, 85% of their mean size (0.15 eV without RPBE)", "signs": "agree"}, "rates": {"about": "By transition-state theory, at kT/h over the highest in free energy of the top and the two sides, with no tunnelling, diffusion or count of equivalent paths. Where two fragments meet, a constant is per site, and is to be multiplied by both coverages. The adsorbate's atoms vibrate harmonically on a rigid slab, with imaginary modes and those under 50 cm⁻¹ raised to that, which understates the entropy of what is loosely bound.", "°C": [200, 300, 400], "forward": {"rev-vdW-DF2_zero_point_change_to_the_top_eV": -0.13, "rev-vdW-DF2_prefactor_over_the_top_at_300_°C_per_s": "5.3e+12", "log10_rate_constant_per_s": {"rev-vdW-DF2": [11.3, 11.6, 11.8], "r²SCAN+rVV10": [11.3, 11.6, 11.8], "optB88-vdW": [10.7, 11.1, 11.4], "RPBE": [10.7, 11.1, 11.4], "range": [0.6, 0.5, 0.4], "range_without_RPBE": [0.6, 0.5, 0.4]}}, "backward": {"rev-vdW-DF2_zero_point_change_to_the_top_eV": 0.0, "rev-vdW-DF2_prefactor_over_the_top_at_300_°C_per_s": "1.0e+13", "log10_rate_constant_per_s": {"rev-vdW-DF2": [8.2, 9.1, 9.7], "r²SCAN+rVV10": [7.1, 8.2, 8.9], "optB88-vdW": [8.2, 9.1, 9.7], "RPBE": [8.3, 9.2, 9.8], "range": [1.2, 1.0, 0.9], "range_without_RPBE": [1.1, 0.9, 0.8]}}, "from_the_gas": {"about": "Of an ideal gas that is trapped at every collision, and then either leaves or takes this step, on 15 sites a nm².", "collisions_per_site_and_s_at_10_Pa": [15000.0, 14000.0, 13000.0], "log10_chance_per_collision": {"rev-vdW-DF2": [0.0, 0.0, 0.0], "r²SCAN+rVV10": [0.0, 0.0, 0.0], "optB88-vdW": [0.0, 0.0, 0.0], "RPBE": [-0.1, -0.4, -0.7], "range": [0.1, 0.4, 0.7], "range_without_RPBE": [0.0, 0.0, 0.0]}}}, "in_rev-vdW-DF2": {"apart": {"C2H4*": "C to 1 Ru; C to 1 Al and 2 Ru; H to 1 Ru", "CH2CH*": "C to 1 Al and 2 Ru; C to 1 Ru", "H*": "H to 2 Ru"}, "along_the_path": {"before": {"eV_against_the_top_on_the_structures_mesh": -0.27, "parting_C4–H6_Å": 1.15, "bonded": "C to 1 Ru; C to 1 Al and 2 Ru; H to 1 Ru"}, "top": {"eV_against_the_top_on_the_structures_mesh": 0.0, "parting_C4–H6_Å": 1.58, "bonded": "C to 1 Ru; C to 1 Al and 2 Ru; H to 1 Ru"}, "after": {"eV_against_the_top_on_the_structures_mesh": -0.52, "parting_C4–H6_Å": 2.91, "bonded": "C to 1 Ru; C to 1 Al and 2 Ru; H to 2 Ru"}}, "at_the_top": {"bonds_to_the_slab_Å": {"C1–Ru(s)": [2.19], "C4–Ru(s)": [2.12, 2.22], "C4–Al(s)": [2.31], "H6–Ru(s)": [1.67]}, "own_bonds_Å": {"C1–H2": 1.1, "C1–H3": 1.09, "C1–C4": 1.44, "C4–H5": 1.11}, "bader_charge_e": -0.6, "bader_charges_e": {"C1": -0.14, "H2": 0.03, "H3": 0.02, "C4": -0.47, "H5": 0.01, "H6": -0.05}, "work_function_eV": {"clean": 4.91, "with_it": 4.65}, "d_band_centre_of_the_bonded_atoms_when_clean_eV": -0.83, "largest_move_of_a_slab_atom_Å": 0.16, "wavenumbers_cm-1": "766i 105 228 284 378 455 515 687 878 940 975 1161 1205 1425 1807 2851 2993 3064", "structure_Å": "C1 0.00 0.00 2.21; H2 0.75 0.34 2.92; H3 -1.01 0.33 2.45; C4 0.19 -1.30 1.61; H5 0.98 -1.89 2.11; H6 -1.03 -2.29 1.77; Ru(s) 0.62 0.30 0.13; Al(s) 1.55 -2.14 -0.05; Ru(s) -1.09 -2.09 0.11"}}, "notes": ["No barrier was sought between the gas and its adsorbed state."], "run_times": ["a search for a fragment's poses with the learned potential PET-MAD (70 atoms): 118 s on 16 vCPUs (AMD EPYC).", "a search for a step's saddles with the learned potential PET-MAD (70 atoms): 488 s on 16 vCPUs (Intel Xeon).", "rev-vdW-DF2 search for a saddle and its ends in our DFT code, with the learned potential PET-MAD choosing the steps (70 atoms): 569 s on 16 vCPUs (Intel Xeon).", "rev-vdW-DF2 relaxation of a slab in our DFT code (64 atoms): 22 s on 16 vCPUs (AMD EPYC).", "rev-vdW-DF2 single point on a slab in our DFT code, with a search for lower electronic states, 3 runs (64 to 70 atoms): 40 to 566 s each on 16 vCPUs (Intel Xeon).", "r²SCAN+rVV10 single point on a slab in our DFT code, with a search for lower electronic states, 2 runs (64 to 70 atoms): 60 to 239 s each on 16 vCPUs (AMD EPYC, Intel Xeon).", "optB88-vdW single point on a slab in our DFT code, with a search for lower electronic states, 2 runs (64 to 70 atoms): 61 to 65 s each on 16 vCPUs (Intel Xeon).", "RPBE single point on a slab in our DFT code, with a search for lower electronic states, 2 runs (64 to 70 atoms): 22 to 27 s each on 16 vCPUs (AMD EPYC, Intel Xeon).", "searches for saddles and their ends with a learned potential, and not DFT (70 atoms): 19 s on one shared H100.", "rev-vdW-DF2 force constants of an adsorbate by finite differences in our DFT code (70 atoms): 406 s on 16 vCPUs (AMD EPYC)."]}